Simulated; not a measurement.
{"material": "P4₂/nmc ZrO₂(101) on monolayer SnS₂", "what": "A dielectric film's permittivity, and the inverse capacitance of its ideal interface, calculated in r²SCAN+rVV10", "check_against_measurements": "The interface capacitance from this method failed its check against measurements, so it is only an ideal, abrupt interface's and shouldn't be taken for a real device's. On six measured capacitors it did worse than guessing, being about 60 m²/F too low for two of amorphous Al₂O₃, for which sapphire stood in, and from 7 too low to 9 too high for the others. The permittivities were far better than guessing, but also missed the bars that were set beforehand: the static one through a few crystals with soft modes, and the electronic one narrowly.", "cell": {"method": "Both lattices are from r²SCAN+rVV10 in VASP, and the channel is strained to fit the film. This is the pair's smallest fit, whose faces needn't be those that would grow. The learned potential PET-MAD, with D3's dispersion, relaxed 32 placings and chose the endings and how the two lie, on a thicker channel that was then cut to one layer. r²SCAN+rVV10 in our DFT code then relaxed the stack to 0.01 eV/Å, within any symmetry that it nearly had, and with the channel's furthest plane of atoms held where that potential left it. The DFT runs have no spin. It wasn't searched for unstable modes, and nothing tests whether the two would react.", "film": {"bulk_lattice_lengths_A": [3.596, 3.596, 5.201], "atoms": 48, "thickness_between_outer_atoms_A": 22.3, "plane_at_the_interface_before_relaxing": "2 O"}, "channel": {"bulk_lattice_lengths_A": [3.664, 3.664, 5.928], "atoms": 6, "thickness_between_outer_atoms_A": 3.0, "plane_at_the_interface_before_relaxing": "2 S", "strain_in_the_plane": "−0.4% and −1.9%"}, "shortest_distance_across": "3.06 Å, from the channel's S to the film's O"}, "warnings": ["The film meets the channel with a bare cut of its crystal, whose atoms lack neighbours. A real, passivated face may lie further off, and each Å of vacuum adds 11.3 m²/F."], "definitions": "The permittivity is along the film's normal. For a film of thickness t, 1/C per area is t/(ε ε₀) plus this one interface's inverse capacitance, and a capacitor's other interface adds its own. t counts from where the film would begin if all its atoms had the density of its middle, and each Å by which that plane is moved into the film adds 11.29/ε m²/F. A negative value only means that the film acts thinner than t. The added oxide thickness is the same quantity in Å of SiO₂. The channel's quantum capacitance is left out, and is a further term in series, which can be far larger. Here t counts from 1.64 Å above the channel's highest atom. Our DFT code's own output counts t from the input's dielectric_boundary, midway between the two sides, so it prints another value.", "with_relaxed_ions": {"method": "r²SCAN+rVV10, on 8×4 k-points with 0.026 eV of Fermi–Dirac smearing. A charged sheet over the film draws in 3×10¹² electrons per cm², and the values come from a straight line through the potential's change in the film. The ions relax in its field, at 0 K, with the film free along its normal and in shear but clamped in its plane. Constant forces cancel those that the first relaxation left.", "program": "Our DFT code (PAW, 500 eV)", "known_error": "The permittivity was a median of 4% from measurements at room temperature, on 39 crystals, but four of the five measured above 30 came out 18 to 110% too high. The inverse capacitance failed its check, and in trials on about 40 stacks a thicker film, a tighter relaxation or an electrode's finer k-mesh moved it by up to 0.8 m²/F, but for one that then fell into another structure.", "warnings": ["Some of these results are doubtful; see the notes after them."], "why_null": "The film is too thin or uneven for one permittivity, which varies by 5% in its middle.", "errors_from_the_lines_bend_and_any_leak_alone": {"permittivity": 2.0, "inverse_capacitance_m2_per_F": 0.1}, "static_permittivity": null, "inverse_interface_capacitance_m2_per_F": 3.7, "added_oxide_thickness_A": 1.3, "notes_on_the_results": {"warnings": ["The gate stack's results may be inaccurate because the permittivity varies by 5.0% near the middle of the film. Use a thicker film of one material.", "So high a permittivity rests on a soft mode, and is very sensitive to the lattice and the temperature."]}}, "with_frozen_ions": {"method": "r²SCAN+rVV10, on 8×4 k-points with 0.026 eV of Fermi–Dirac smearing. A charged sheet over the film draws in 3×10¹² electrons per cm², and the values come from a straight line through the potential's change in the film. The ions are frozen.", "program": "Our DFT code (PAW, 500 eV)", "known_error": "The permittivity was 5% too high on average, against 36 measured crystals. This inverse capacitance wasn't compared with measurements. A k-mesh twice as fine moved it by up to 0.3 m²/F on ten electrodes. VASP repeated it within 0.5 on five of the six stacks that had a value in both codes.", "errors_from_the_lines_bend_and_any_leak_alone": {"permittivity": 0.003, "inverse_capacitance_m2_per_F": 0.02}, "electronic_permittivity": 5.11, "inverse_interface_capacitance_m2_per_F": 5.1, "added_oxide_thickness_A": 1.8}, "bulk_crystal": {"method": "The dielectric response of the film's bulk crystal in r²SCAN+rVV10, along the film's normal, at 0 K and in a fixed cell", "program": "our DFT code", "known_error": "Against measurements, the electronic value was 5% too high on average (41 crystals). The static one was a median of 5% off (43), but up to 60% too high where a mode is soft, and over three times too high in rutile.", "warnings": ["Some of these results are doubtful; see the notes after them."], "pressure_at_this_lattice_GPa": -0.3, "static_permittivity": 49.9, "electronic_permittivity": 5.11, "notes_on_the_results": {"warnings": ["The static dielectric tensor may be off by 0.1% because a polar mode is soft. Rerun with .accuracy('high') and without any SCF tolerance, then compare the two tensors."]}}, "structure": {"about": "As relaxed above. The first 48 atoms are the film's.", "cell_in_the_plane_A": [[3.596, 0.0], [0.0, 6.323]], "symbols": "O O Zr Zr O O O O Zr Zr O O O O Zr Zr O O O O Zr Zr O O O O Zr Zr O O O O Zr Zr O O O O Zr Zr O O O O Zr Zr O O S Sn S S Sn S", "positions_A": "1.80 3.68 33.57; 0.00 0.18 33.37; 0.00 2.49 32.64; 1.80 5.56 32.76; 1.80 1.61 32.07; 3.60 4.37 31.82; 1.80 5.78 30.67; 0.00 2.23 30.42; 0.00 4.54 29.76; 1.80 1.34 29.82; 1.80 3.66 29.19; 3.60 0.11 28.92; 1.80 1.54 27.73; 0.00 4.29 27.43; 0.00 0.27 26.84; 1.80 3.41 26.86; 1.80 5.73 26.25; 0.00 2.15 25.96; 1.80 3.59 24.78; 0.00 0.01 24.49; 0.00 2.32 23.89; 1.80 5.47 23.90; 1.80 1.46 23.30; 0.00 4.19 23.01; 1.80 5.64 21.83; 0.00 2.05 21.53; 0.00 4.36 20.94; 1.80 1.19 20.95; 1.80 3.50 20.35; 0.00 6.24 20.06; 1.80 1.36 18.88; 0.00 4.10 18.58; 0.00 0.10 17.98; 1.80 3.24 18.00; 1.80 5.55 17.40; 0.00 1.97 17.11; 1.80 3.40 15.92; 3.60 6.17 15.65; 3.60 2.16 15.02; 1.80 5.29 15.07; 1.80 1.28 14.42; 0.00 4.05 14.17; 1.80 5.46 13.01; 3.60 1.90 12.76; 0.00 4.26 12.09; 1.80 1.02 12.18; 1.80 3.31 11.50; 0.00 6.15 11.28; 0.00 2.07 6.00; 1.80 3.15 7.45; 1.80 1.07 8.97; 1.80 5.28 6.02; 0.00 6.31 7.52; 0.00 4.19 8.93"}, "run_times": ["structure search with the learned potential PET-MAD and D3 (60 atoms): 129 s on 16 vCPUs (AMD EPYC).", "r²SCAN+rVV10 relaxation of the stack in our DFT code (54 atoms): 87 s on 16 vCPUs (AMD EPYC).", "r²SCAN+rVV10 gating of the stack with frozen ions in our DFT code (54 atoms): 131 s on 16 vCPUs (AMD EPYC).", "r²SCAN+rVV10 gating of the stack with relaxed ions in our DFT code (54 atoms): 826 s on 16 vCPUs (AMD EPYC).", "r²SCAN+rVV10 dielectric response of the bulk crystal in our DFT code (6 atoms): 16 s on 16 vCPUs (AMD EPYC)."]}